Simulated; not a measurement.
{"material": "amorphous SiO₂/largely crystalline HfO₂ with an oxide layer of 50% Dy and 50% Ti", "family": "dipole layers between amorphous silica and largely crystalline hafnia", "design": {"dopant": "Dy", "codopant": "Ti", "share": 50}, "added_cations_1e14_per_cm2": {"Dy": 3.63, "Ti": 3.63}, "method": "Learned potentials made this structure. NEP89 quenched the two films, and PET-MAD relaxed them, and then, with every mass set to 25 u, melted the middle of the stack at 5000 K, held it at 3200 K for 4.5 ps, cooled it to 1400 K in 9 ps and then to 100 K, and relaxed it. r²SCAN in our DFT code at 500 eV (PAW, Γ point, dipole correction) then relaxed it for up to 12 steps, towards 0.12 eV/Å. Atoms tagged 0 stayed where the potentials put them, and those tagged 2 moved as one body. The undoped stacks' and crystalline oxides' values were calculated beforehand in our DFT code, with the same PAW files. A threshold shift is the vacuum step of a blank, which is the same stack with a layer of HfO₂, less this stack's. The learned potential is poor for open 4f shells, so it melted Y in place of Dy, and only the DFT relaxation tells the two apart. There Dy is trivalent, with its 4f electrons held in the core, so their levels are left out of the gap.", "check_against_measurements": "This method missed its check: for six elements, differences between mean shifts were 0.32 V off, where 0.25 was allowed and predicting no change gives 0.44. That supports a large change's direction, and not its size. The other quantities are unchecked. Measured with Dy alone, in other stacks: about −0.25 V from a 1 nm cap, of which an unknown share reached the interface (Van Elshocht et al., Journal of Vacuum Science and Technology B 27, 209, 2009). Measured with Ti alone, in other stacks: about +0.25 V for 1 nm of its oxide (Maeng et al., Applied Physics Letters 96, 082905, 2010).", "limits": "There is no silicon channel, gate metal or fixed charge, and the layer was put at the interface by hand. The potentials have no explicit long-range electrostatics. PET-MAD's energies favour large dipoles more than r²SCAN's do, so it probably exaggerates differences between layers. The slab's free faces can set its gap. The melt's height is fixed by an assumed volume for each oxide, which the added thickness mostly repeats.", "note": "This is one small glass. Its step scatters from glass to glass by 0.6 to 1.2 V, depending on the layer, so only the mean of many is a prediction. A state's shares are as our DFT code divides it among the atoms, and another division would give other shares.", "caution": "Some of these results are doubtful; see the notes after them.", "zero_of_the_shifts": "The blank only adds HfO₂ to HfO₂, which should shift nothing, yet its vacuum step lies 0.26 ± 0.05 V from that of the stack with no layer, for an unknown cause. So the zero of these shifts is unsure by about that much, and those from the blank were mostly more negative than the measured ones. This layer's mean shift is negative from the blank and positive from the stack with no layer, so the calculation doesn't show which way it moves a threshold.", "threshold_shift_of_all_cells_V": {"mean": -0.219, "standard_error": 0.068, "cells": 127, "mean_from_the_stack_with_no_layer": 0.053}, "r2SCAN": {"vacuum_step_hafnia_less_silica_eV": -1.432, "slab_gap_eV": 3.351, "highest_filled_state_shares": {"O": 0.95, "Si": 0.0, "Hf": 0.05, "Dy": 0.0, "Ti": 0.0}, "lowest_empty_state_shares": {"O": 0.21, "Si": 0.01, "Hf": 0.03, "Dy": 0.01, "Ti": 0.75}, "threshold_shift_V": -0.088, "largest_force_left_eV_per_angstrom": 0.09, "dopants": {"Dy": {"effective_coordination_number": 5.35, "oxygen_bond_angstrom": 2.27, "share_of_its_oxygens_on_Si": 0.39, "share_of_its_oxygens_on_Hf": 0.44}, "Ti": {"effective_coordination_number": 4.06, "oxygen_bond_angstrom": 1.836, "share_of_its_oxygens_on_Si": 0.44, "share_of_its_oxygens_on_Hf": 0.25}}, "Si_O_Si_bridges": 40, "oxygens_on_one_Si": 16, "O_O_bonds": 0}, "structure_from_the_learned_potentials": {"cell_angstrom": [10.5, 10.5, 29.0], "elements": "O Si O Si O O O Si O O Si Si O O Si Si O Si O Si O O O O O O Si O O Si Si O Si O O O O O O O O O Si O Si Si Si Si O O O O O O O O Si Si O O O O Si Si O O Si O O O O Si O O Hf O Hf O O O O O O O Hf Hf O Hf O O O O O O O O O O O Hf O Hf O O O Hf Hf O Hf O Hf O O O O Hf O O O O O Hf Hf Hf O Hf O Hf O O O O O Hf Hf O Hf Hf Hf O Hf O Hf O Dy O O Ti O O Dy O Dy O O O O Ti Dy O O O Ti Ti O O", "tags": "1001101011100111000101100011100111001000000110010111100010001011001111101211211111111112221221112222222121112221222121212221111122212112222111221111111111111111111111", "positions_angstrom": [[7.988, 10.009, 13.839], [8.084, 5.656, 6.526], [2.458, 1.23, 7.722], [7.786, 1.282, 16.415], [4.337, 6.451, 9.891], [4.621, 7.228, 5.431], [2.421, 2.901, 9.786], [8.967, 0.831, 7.11], [3.728, 8.029, 11.923], [6.041, 8.462, 10.613], [2.763, 2.658, 11.335], [7.81, 8.662, 6.728], [7.625, 8.585, 8.361], [8.31, 6.286, 10.718], [4.976, 7.333, 11.106], [6.892, 9.335, 9.548], [8.011, 5.58, 8.155], [2.859, 3.557, 5.693], [8.404, 7.239, 6.199], [2.134, 7.785, 12.105], [5.014, 1.647, 7.169], [9.189, 1.95, 15.917], [2.434, 1.144, 11.808], [6.356, 9.006, 6.096], [0.539, 3.223, 7.891], [4.599, 8.04, 7.895], [5.892, 2.763, 11.106], [9.248, 4.226, 10.084], [3.558, 4.657, 13.837], [5.016, 5.669, 5.845], [3.93, 6.607, 8.321], [8.401, 9.813, 10.194], [1.221, 7.394, 9.147], [1.752, 3.676, 12.099], [9.648, 1.973, 6.162], [4.716, 5.544, 7.423], [0.201, 0.067, 10.993], [10.43, 6.488, 8.879], [6.643, 5.344, 5.761], [5.637, 10.237, 8.684], [2.336, 6.854, 8.079], [2.965, 3.714, 7.305], [6.07, 1.26, 8.316], [6.726, 4.134, 11.142], [1.152, 0.258, 12.3], [10.417, 3.417, 6.372], [4.815, 8.59, 6.365], [3.367, 1.805, 16.476], [9.85, 0.458, 8.405], [7.348, 7.867, 15.334], [1.668, 6.729, 13.276], [6.611, 1.739, 12.136], [1.575, 7.184, 10.728], [3.967, 4.629, 5.098], [7.546, 1.38, 7.669], [0.984, 8.976, 8.97], [8.341, 9.114, 15.125], [3.644, 0.997, 6.58], [3.87, 9.921, 6.15], [9.304, 4.615, 6.141], [4.34, 2.979, 11.553], [1.226, 3.705, 5.39], [9.081, 5.706, 9.365], [8.239, 4.716, 11.327], [8.76, 9.914, 6.323], [3.258, 1.998, 5.334], [10.048, 9.974, 9.647], [1.686, 9.234, 12.701], [5.933, 2.205, 9.598], [8.765, 4.42, 12.788], [3.5, 3.635, 18.716], [2.073, 2.758, 8.257], [8.462, 2.457, 20.215], [3.337, 9.111, 22.08], [8.284, 3.744, 18.617], [8.543, 7.82, 20.199], [1.584, 7.997, 22.366], [1.183, 8.095, 20.21], [1.592, 2.167, 20.084], [1.831, 2.2, 16.966], [5.174, 5.597, 17.054], [8.7, 10.489, 19.88], [5.359, 7.684, 20.135], [7.35, 7.195, 17.949], [3.556, 1.516, 19.697], [6.885, 6.416, 19.784], [4.204, 7.031, 14.799], [10.335, 0.084, 23.468], [8.584, 4.181, 23.894], [5.083, 4.181, 23.902], [5.157, 10.22, 13.6], [8.586, 1.375, 23.843], [1.587, 9.435, 23.892], [2.839, 10.196, 18.911], [8.77, 5.345, 19.621], [2.915, 0.591, 15.502], [10.334, 9.111, 22.079], [8.583, 9.433, 23.894], [5.084, 6.624, 23.845], [3.336, 5.331, 23.47], [10.332, 1.334, 21.884], [3.337, 0.08, 23.471], [1.582, 6.625, 23.837], [0.493, 4.654, 14.686], [1.581, 1.377, 23.841], [10.24, 1.381, 19.659], [10.397, 6.55, 19.836], [7.336, 4.095, 16.856], [6.835, 0.082, 23.471], [3.337, 3.861, 22.079], [8.583, 2.746, 22.368], [10.176, 2.992, 18.351], [6.831, 3.862, 22.081], [3.336, 1.334, 21.888], [5.085, 9.432, 23.898], [1.638, 3.954, 18.148], [6.829, 6.585, 21.889], [4.193, 3.11, 15.997], [6.832, 9.113, 22.078], [0.07, 10.374, 18.161], [10.334, 6.583, 21.884], [8.583, 7.996, 22.368], [6.833, 5.33, 23.472], [1.546, 8.795, 18.37], [1.111, 5.094, 19.626], [8.581, 9.009, 18.503], [5.324, 2.439, 20.145], [4.692, 9.049, 18.805], [1.587, 4.183, 23.894], [3.336, 6.584, 21.887], [5.088, 1.375, 23.847], [6.68, 9.682, 18.633], [8.586, 6.622, 23.838], [3.594, 6.791, 16.823], [5.266, 3.63, 17.658], [10.336, 3.859, 22.079], [5.085, 7.994, 22.369], [1.586, 2.745, 22.367], [10.336, 5.331, 23.467], [10.243, 7.632, 18.014], [6.76, 0.876, 19.852], [6.713, 1.582, 15.248], [5.084, 2.744, 22.371], [6.833, 1.336, 21.887], [3.78, 9.221, 14.832], [4.386, 1.408, 17.734], [8.936, 5.853, 16.036], [5.046, 5.727, 13.857], [3.197, 7.562, 18.601], [6.399, 4.574, 19.202], [0.532, 0.604, 15.737], [9.921, 8.828, 15.244], [8.734, 3.994, 14.829], [8.136, 10.14, 16.497], [0.513, 0.845, 13.636], [4.64, 8.67, 16.794], [5.586, 6.374, 12.25], [6.582, 0.661, 13.595], [0.362, 6.83, 15.708], [4.954, 0.015, 20.201], [6.59, 5.256, 14.687], [7.271, 1.786, 17.914], [7.169, 6.255, 16.276], [1.803, 4.834, 13.467], [1.937, 5.54, 16.893], [1.963, 8.305, 16.314]]}, "structure_after_r2SCAN": {"cell_angstrom": [10.5, 10.5, 29.0], "elements": "O Si O Si O O O Si O O Si Si O O Si Si O Si O Si O O O O O O Si O O Si Si O Si O O O O O O O O O Si O Si Si Si Si O O O O O O O O Si Si O O O O Si Si O O Si O O O O Si O O Hf O Hf O O O O O O O Hf Hf O Hf O O O O O O O O O O O Hf O Hf O O O Hf Hf O Hf O Hf O O O O Hf O O O O O Hf Hf Hf O Hf O Hf O O O O O Hf Hf O Hf Hf Hf O Hf O Hf O Dy O O Ti O O Dy O Dy O O O O Ti Dy O O O Ti Ti O O", "tags": "1001101011100111000101100011100111001000000110010111100010001011001111101211211111111112221221112222222121112221222121212221111122212112222111221111111111111111111111", "positions_angstrom": [[8.571, 10.075, 13.676], [8.084, 5.656, 6.526], [2.458, 1.23, 7.722], [8.291, 1.343, 16.27], [4.359, 6.458, 9.889], [4.621, 7.228, 5.431], [2.494, 2.932, 9.768], [8.967, 0.831, 7.11], [3.83, 8.032, 11.941], [6.083, 8.471, 10.596], [2.907, 2.586, 11.284], [7.81, 8.662, 6.728], [7.625, 8.585, 8.361], [8.408, 6.21, 10.751], [5.045, 7.331, 11.084], [6.918, 9.356, 9.544], [8.011, 5.58, 8.155], [2.859, 3.557, 5.693], [8.404, 7.239, 6.199], [2.23, 7.776, 12.09], [5.014, 1.647, 7.169], [9.702, 2.032, 15.849], [2.588, 1.041, 11.637], [6.356, 9.006, 6.096], [0.539, 3.223, 7.891], [4.599, 8.04, 7.895], [6.02, 2.712, 11.073], [9.277, 4.158, 9.986], [3.855, 4.638, 13.789], [5.016, 5.669, 5.845], [3.93, 6.607, 8.321], [8.428, 9.812, 10.197], [1.226, 7.392, 9.154], [1.949, 3.578, 12.136], [9.648, 1.973, 6.162], [4.716, 5.544, 7.423], [0.229, 0.121, 10.974], [10.43, 6.488, 8.879], [6.643, 5.344, 5.761], [5.637, 10.237, 8.684], [2.336, 6.854, 8.079], [2.965, 3.714, 7.305], [6.07, 1.26, 8.316], [6.838, 4.084, 11.255], [1.277, 0.253, 12.214], [10.417, 3.417, 6.372], [4.815, 8.59, 6.365], [3.946, 1.895, 16.288], [9.85, 0.458, 8.405], [7.849, 7.967, 15.173], [1.87, 6.718, 13.292], [6.814, 1.594, 11.93], [1.646, 7.166, 10.72], [3.967, 4.629, 5.098], [7.546, 1.38, 7.669], [0.984, 8.976, 8.97], [8.88, 9.187, 14.98], [3.644, 0.997, 6.58], [3.87, 9.921, 6.15], [9.304, 4.615, 6.141], [4.477, 2.882, 11.548], [1.226, 3.705, 5.39], [9.102, 5.672, 9.348], [8.38, 4.626, 11.316], [8.76, 9.914, 6.323], [3.258, 1.998, 5.334], [10.072, 9.987, 9.649], [1.717, 9.214, 12.597], [5.98, 2.292, 9.526], [9.05, 4.287, 12.702], [4.036, 3.677, 18.582], [2.073, 2.758, 8.257], [9.04, 2.529, 20.05], [3.926, 9.197, 21.917], [8.856, 3.827, 18.465], [9.124, 7.901, 20.044], [2.173, 8.082, 22.202], [1.762, 8.179, 20.058], [2.16, 2.238, 19.923], [2.411, 2.3, 16.781], [5.719, 5.654, 17.006], [9.271, 10.563, 19.71], [5.942, 7.77, 19.986], [7.903, 7.294, 17.8], [4.112, 1.572, 19.535], [7.469, 6.501, 19.625], [4.615, 7.004, 14.716], [10.924, 0.17, 23.305], [9.173, 4.267, 23.731], [5.672, 4.266, 23.739], [5.769, 10.069, 13.581], [9.175, 1.461, 23.68], [2.176, 9.521, 23.729], [3.402, 10.283, 18.745], [9.36, 5.434, 19.436], [3.47, 0.682, 15.313], [10.923, 9.197, 21.916], [9.172, 9.519, 23.731], [5.673, 6.71, 23.682], [3.925, 5.417, 23.307], [10.921, 1.42, 21.721], [3.926, 0.166, 23.308], [2.17, 6.711, 23.674], [0.893, 4.594, 14.723], [2.17, 1.462, 23.678], [10.808, 1.456, 19.505], [10.98, 6.625, 19.682], [7.871, 4.159, 16.721], [7.424, 0.168, 23.308], [3.926, 3.947, 21.916], [9.172, 2.831, 22.205], [10.749, 3.063, 18.199], [7.42, 3.948, 21.918], [3.925, 1.42, 21.725], [5.674, 9.518, 23.735], [2.182, 4.011, 18.014], [7.418, 6.671, 21.726], [4.817, 3.195, 15.869], [7.421, 9.199, 21.915], [0.641, 10.46, 17.996], [10.923, 6.669, 21.721], [9.172, 8.082, 22.205], [7.422, 5.416, 23.309], [2.11, 8.878, 18.22], [1.682, 5.16, 19.496], [9.146, 9.079, 18.34], [5.914, 2.515, 19.898], [5.264, 9.126, 18.658], [2.176, 4.269, 23.731], [3.925, 6.67, 21.724], [5.677, 1.461, 23.684], [7.244, 9.758, 18.482], [9.175, 6.708, 23.675], [4.135, 6.804, 16.746], [5.842, 3.635, 17.612], [10.925, 3.945, 21.916], [5.674, 8.08, 22.206], [2.175, 2.831, 22.204], [10.924, 5.417, 23.304], [10.817, 7.692, 17.867], [7.335, 0.937, 19.7], [7.257, 1.634, 15.063], [5.673, 2.83, 22.208], [7.422, 1.422, 21.724], [4.258, 9.219, 14.76], [4.929, 1.461, 17.565], [9.405, 5.961, 15.861], [5.393, 5.661, 13.796], [3.763, 7.651, 18.488], [7.002, 4.646, 19.086], [1.058, 0.726, 15.662], [10.445, 8.88, 15.172], [9.175, 4.024, 14.773], [8.653, 10.211, 16.353], [0.806, 0.929, 13.574], [5.198, 8.703, 16.649], [5.733, 6.365, 12.171], [7.092, 0.638, 13.451], [0.876, 6.885, 15.61], [5.521, 0.094, 20.056], [7.013, 5.349, 14.579], [7.765, 1.867, 17.761], [7.648, 6.362, 16.114], [2.111, 4.796, 13.436], [2.468, 5.603, 16.78], [2.51, 8.368, 16.204]]}, "notes_on_the_results": {"known_limit": "Where our DFT code holds a lanthanide's 4f shell in the core, it uses pslibrary's PAW files with an added f projector. That projector was set by agreement with VASP, so a repeat in VASP isn't wholly independent. "}, "run_times": ["melt and quench of 2 cells with the learned potential PET-MAD, 64 runs (166 atoms): 2,446 to 5,198 s each on 4 vCPUs (AMD EPYC, Intel Xeon).", "r²SCAN relaxation in our DFT code, 127 runs (166 atoms): 114 to 1,018 s each on 16 vCPUs (AMD EPYC, Intel Xeon).", "HSE06 single point in our DFT code, 4 runs (166 atoms): 541 to 1,932 s each on 16 vCPUs (AMD EPYC, Intel Xeon)."]}